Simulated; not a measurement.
{"fragment": "NH3", "formula": "H3N", "covered_by": "Cl*, 6 in the cell, or 6.0 a nm²", "face": "Rh(111)", "about": "Part of a network of reactions for the thermal atomic layer deposition of Rh on itself. The slab was cut from the crystal at rev-vdW-DF2's lattice (a = 3.811 Å), and is 6.6 Å thick, with its lowest 50% of atoms held. In rev-vdW-DF2's tests of this slab with Cl, CO and an adatom, a finer k-mesh than the energies' moved an energy of adsorption by up to 0.01 eV (0.6%), a wider cell (where the site was the same) by 0.04 eV (2.1%), and more held layers by 0.06 eV (3.0%), where the percentages are of those energies' mean size. The clean slab has no moment in rev-vdW-DF2, but r²SCAN+rVV10 has a magnetic state that is 3 meV an atom lower, which isn't used.", "method": "Plane-wave PAW DFT in our DFT code. rev-vdW-DF2 made the structures and vibrations, from starts that learned potentials proposed, and r²SCAN+rVV10, optB88-vdW and RPBE are single points on those structures. optB88-vdW is close kin to rev-vdW-DF2, so their agreement shows little. RPBE has no dispersion, so it binds large fragments too weakly, to the slab and to each other. A star marks what is adsorbed. Energies are electronic, with no zero-point energy unless they say so. PET-MAD ran with D3 dispersion. The slab is Rh64, with its lowest 32 atoms held, in a cell of 1.01 nm² by 22.5 Å, with a dipole correction. Its k-mesh is 2×2 shifted for structures and 3×3 shifted for energies, which are extrapolated from a Gaussian smearing of 0.2 eV. Each energy had a search for lower electronic states. rev-vdW-DF2's also tested for a magnet, and the other methods have spin only where it found one. In a bond or a structure the slab's atoms are marked (s) and the layer's (l), and z is from the slab's highest atom under the layer alone. Atoms count as bonded within 1.22 times the sum of their covalent radii plus 0.1 Å, and hollows of different stacking aren't told apart. Wavenumbers are with the slab held still, so by the reduced mass the stretch of a bond to one of its atoms is too low, by up to about half where that atom is much the lighter. The layer is held still too, so the stretch of a heavy atom's bond to one of its light atoms can be several times too low. The layer's copies are spectators, and whatever the equation names is added to them. Every structure has that same count, which stay whole on the slab but are arranged anew, and its energy is taken against the layer alone, as its own search arranged it, which needn't be the lowest way. What is added can squeeze the spectators into the rest of a small cell, which can cost more than on a wide face at this coverage. Only a metal atom that is added, bare or in a complex, may bond to spectators, and not if one of its ligands is their like. Any other bond to one counts as another species, and so as another step. Whether such a layer would form, or last at a process's temperature, isn't tested here.", "the_layer_alone_in_rev-vdW-DF2": {"copies_by_their_bonds": {"Cl to 3 Rh": 4, "Cl to 2 Rh": 2}}, "known_errors": ["Against 9 binding energies of H, O and small molecules on Ru, Rh and Ir, derived from measurements, the mean absolute error was 0.33 eV (29% of the mean size) in rev-vdW-DF2, 0.49 (43%) in r²SCAN+rVV10, 0.33 (29%) in optB88-vdW and 0.29 (25%) in RPBE. In rev-vdW-DF2, all of them were too strong. RPBE's error is mostly that of NH₃ and two alkanes, which it binds too weakly or not at all. In rev-vdW-DF2, 7 differences between them of over 0.2 eV (0.61 on average) were 25% off, and 100% had the right sign. So rev-vdW-DF2 missed our pass mark (0.2 eV and 25%, with differences under 50% off and 85% right in sign). Trends between faces are barely tested. No measured case had a halogen, a precursor or a large ligand, or was on Mo or a compound.", "That check is of clean faces. Among spectators only two values were checked, water's binding among O on Ru and CO's barrier to burning among O on Rh (with 0.44 of a layer, against the measured 0.5), and the mean absolute error was 0.18 eV (20% of the mean size) in rev-vdW-DF2, 0.33 (37%) in r²SCAN+rVV10, 0.18 (21%) in optB88-vdW and 0.27 (30%) in RPBE. These are too few for a pass.", "A lower arrangement may exist. A fragment that is no step's reactant has seldom had such a start.", "Of 161 random states and tops on covered faces, a search twice as long from another seed found one lower by over 0.1 eV for 29 (18%), by 1.12 eV at most, and only a higher one for 25. It found one for 1 of the 2 that had none.", "In 14 random cases with no spin in the narrower cells, VASP's r²SCAN+rVV10 gave the saddles' heights over their two ends within 0.008 eV of this program's on average (1.0% of their mean size), and 0.04 eV at worst."], "search": "The learned potential PET-MAD relaxed 72 starts, and then 32 changes to the lowest. Another learned potential relaxed the lowest again. DFT relaxed 4 of the proposed structures.", "reaction": "NH3(g) → NH3*", "its_energy_eV": {"covered": {"rev-vdW-DF2": -1.36, "r²SCAN+rVV10": -1.53, "optB88-vdW": -1.41, "RPBE": -0.76, "range": "0.77 eV, 61% of their mean size (0.17 eV without RPBE)", "signs": "agree"}, "clean": {"rev-vdW-DF2": -1.14, "r²SCAN+rVV10": -1.26, "optB88-vdW": -1.13, "RPBE": -0.59}}, "rise_from_the_clean_face_eV": {"rev-vdW-DF2": -0.22, "r²SCAN+rVV10": -0.28, "optB88-vdW": -0.27, "RPBE": -0.17, "range": "0.11 eV, 47% of their mean size (0.06 eV without RPBE)", "signs": "agree"}, "in_rev-vdW-DF2": {"bonded": "N to 1 Rh", "bonded_on_the_clean_face": "N to 1 Rh", "bonds_to_the_slab_Å": {"N1–Rh(s)": [2.13]}, "own_bonds_Å": {"N1–H2": 1.03, "N1–H3": 1.03, "N1–H4": 1.03}, "bader_charge_e": 0.22, "bader_charges_e": {"N1": -0.99, "H2": 0.4, "H3": 0.4, "H4": 0.4}, "work_function_eV": {"the_layer_alone": 5.45, "with_it": 5.0}, "wavenumbers_cm-1": "142 145 183 373 679 680 1181 1581 1583 3282 3389 3391", "to_the_nearest_spectators_Å": ["H2–Cl(l) 2.64", "H4–Cl(l) 2.65", "H3–Cl(l) 2.66"], "structure_Å": "N1 0.00 0.00 2.18; H2 -0.79 0.55 2.53; H3 -0.08 -0.96 2.53; H4 0.88 0.41 2.53; Rh(s) 0.01 -0.01 0.05; Cl(l) -2.62 2.39 2.02; Cl(l) 3.39 1.08 2.02; Cl(l) -0.76 -3.48 2.02"}, "run_times": ["a search for a fragment's layers with the learned potential PET-MAD (80 atoms): 1,320 s on 16 vCPUs (AMD EPYC).", "anneals by molecular dynamics, and relaxations with a learned potential, and not DFT (70 atoms): 82 s on one shared H100.", "relaxations with a learned potential, and not DFT, 2 runs (70 to 74 atoms): 1 to 2 s each on one shared H100.", "rev-vdW-DF2 relaxation of a slab in our DFT code, 8 runs (70 to 74 atoms): 43 to 132 s each on 16 vCPUs (AMD EPYC, Intel Xeon).", "rev-vdW-DF2 single point on a slab in our DFT code, with a search for lower electronic states, 3 runs (70 to 74 atoms): 22 to 482 s each on 16 vCPUs (AMD EPYC, Intel Xeon).", "a search for a fragment's poses with the learned potential PET-MAD (68 atoms): 59 s on 16 vCPUs (AMD EPYC).", "a search for a fragment's poses among spectators with the learned potential PET-MAD (74 atoms): 289 s on 16 vCPUs (Intel Xeon).", "r²SCAN+rVV10 single point on a slab in our DFT code, with a search for lower electronic states, 2 runs (70 to 74 atoms): 106 to 166 s each on 16 vCPUs (AMD EPYC).", "optB88-vdW single point on a slab in our DFT code, with a search for lower electronic states, 2 runs (70 to 74 atoms): 40 to 64 s each on 16 vCPUs (AMD EPYC, Intel Xeon).", "RPBE single point on a slab in our DFT code, with a search for lower electronic states, 2 runs (70 to 74 atoms): 27 to 36 s each on 16 vCPUs (AMD EPYC).", "rev-vdW-DF2 force constants of an adsorbate by finite differences in our DFT code (74 atoms): 454 s on 16 vCPUs (Intel Xeon)."]}